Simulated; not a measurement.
{"formula": "Rb2POF5", "space_group": "I4mm", "property": "band gap", "method": {"name": "HSE06, without phonons or spin–orbit coupling, but for the values that name the coupling", "program": "dft"}, "structure": {"cell": {"a": 5.787, "c": 8.919}, "sites": [["Rb", "4b", 0, 0.5, 0], ["P", "2a", 0, 0, 0.2352], ["O", "2a", 0, 0, 0.0647], ["F", "2a", 0, 0, 0.4293], ["F", "8c", 0.2036, 0.2036, 0.2571]], "relaxed_in": "r²SCAN", "starting_structure": "a calculated one from the Open Quantum Materials Database"}, "values": {"band_gap_eV": 6.7, "gap_type": "direct", "valence_top_at": "Γ", "conduction_bottom_at": "Γ", "least_direct_gap_eV": 6.7, "band_gap_with_spin_orbit_eV": 6.69}, "ground_state": {"method": "r²SCAN", "program": "dft", "energy_above_hull_meV_per_atom": 47, "band_gap_eV": 5.58, "magnetic_order": "none"}, "notes_on_the_results": {"notes": ["The gap with spin–orbit coupling is HSE06's, less the 0.01 eV that the coupling takes from the gap in r²SCAN on this structure."], "on_the_method": {"known_error": "In our tests on 19 crystals other than halides to which it gave over 6 eV, HSE06 missed the measured gap, mostly an edge of absorption, by 0.65 eV on average, and was usually too narrow."}}, "run_times": {"this_property": ["HSE06 single point with band energies (9 atoms, 75 k-points, bands at 4 k-points): 7 s on 16 vCPUs (AMD EPYC).", "r²SCAN+SOC single point with band energies (9 atoms, 75 k-points, with a search for the band edges over many further k-points): 26 s on 16 vCPUs (Intel Xeon).", "Together these used 8.8 vCPU-minutes.", "Of these, the runs added for a study of the band edges with spin–orbit coupling (methods run: r²SCAN+SOC) used 6.9 vCPU-minutes.", "A calculation may also rest on runs that weren't added for it."]}}